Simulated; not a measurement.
{"formula": "Ti4Mn3Ir", "space_group": "Pmmm", "property": "magnetic ground state among collinear orders", "method": {"name": "r²SCAN", "program": "dft", "known_error": "On metals of V to Ni other than oxides and halides in our tests, it told rightly whether a magnet has a net moment or is an antiferromagnet in 82 of 96, made strong magnets' net moments 14% too large on average, and gave moments to 13 of 22 that have no magnetic order. Its competing phases and elements may have used any of our builds. Put on one zero, their energies agreed within 0.13 meV per atom in nine of ten, but about one magnetic run in fifty ended in another state."}, "notes": ["The moments are spins alone, and a site's is that within a sphere whose radius is about 0.4 of its atom's shortest bond.", "A label such as Ti1 counts that element's sites, in the structure's order.", "The values with spin–orbit coupling rest on a further run, with no atom moved and the spins started along c. All the others leave it out.", "Moments that are too large can reverse the polarisation's sign, as they do in iron.", "In our tests r²SCAN made most magnetic metals' net moments too large, a few by over half. A weak moment can be several times too large, and even a large one may not be real."], "caution": "Some of these results are doubtful; see the notes after them.", "structure": {"cell": {"a": 3.014, "b": 4.304, "c": 8.472}, "sites": [["Ti", "1a", 0, 0, 0], ["Ti", "1c", 0, 0, 0.5], ["Ti", "2r", 0, 0.5, 0.2402], ["Mn", "1f", 0.5, 0.5, 0], ["Mn", "2s", 0.5, 0, 0.2484], ["Ir", "1h", 0.5, 0.5, 0.5]], "relaxed_in": "r²SCAN", "starting_structure": "a calculated one from the Alexandria database"}, "values": {"magnetic_order": "ferrimagnetic", "kind_of_order_is_decided_in_this_method": true, "net_moment_μB_per_formula_unit": 1.53, "magnetisation_T": 0.16, "site_moments_μB": {"Ti1": -0.61, "Ti2": -0.45, "Ti3": -0.53, "Mn1": 1.36, "Mn2": 1.5, "Ir": 0.09}, "spin_polarisation_at_fermi_level_percent": -75, "with_spin_orbit": {"sizes_of_spin_moments_μB": {"Ti": {"from": 0.44, "to": 0.6}, "Mn": {"from": 1.35, "to": 1.47}}, "net_spin_moment_μB_per_formula_unit": 1.51}, "without_it_on_the_same_k_points": {"sizes_of_spin_moments_μB": {"Ti": {"from": 0.45, "to": 0.61}, "Mn": {"from": 1.35, "to": 1.48}}, "net_spin_moment_μB_per_formula_unit": 1.52}, "list_of_orders": [{"order": "the ground state's order (spins opposed in all of the Mn1–Ti3 pairs at 2.53 Å, all of the Mn2–Ti1 pairs at 2.59 Å, none of the Mn1–Mn1 pairs at 3.01 Å and none of the Mn2–Mn2 pairs at 4.26 Å)", "energy_meV_per_magnetic_atom": 0}, {"order": "spins opposed in all of the Mn1–Ti3 pairs at 2.53 Å, all of the Mn2–Ti1 pairs at 2.59 Å, none of the Mn1–Mn1 pairs at 3.01 Å and all of the Mn2–Mn2 pairs at 4.26 Å", "energy_meV_per_magnetic_atom": 22}, {"order": "spins opposed in all of the Mn2–Ti1 pairs at 2.59 Å and none of the Mn2–Mn2 pairs at 4.26 Å (0.3 μB on only 1/3 of the Ti and 1.2 μB on only 2/3 of the Mn)", "energy_meV_per_magnetic_atom": 74}]}, "ground_state": {"method": "r²SCAN", "program": "dft", "energy_above_hull_meV_per_atom": 14}, "notes_on_the_results": {"notes": ["By their coarse meshes of k-points, the list's energies can be several meV off.", "The polarisation is averaged over about 0.1 eV, and is negative since it favours the minority spin.", "This is the lowest state found from 52 collinear starts. The list's distances and energies, per Mn, are from rougher runs with fewer k-points, on the structure relaxed from parallel spins. Some spins of a parallel start turned over by themselves, so there is no relaxed parallel state to compare with. The list leaves out further states, from +80 up."]}}